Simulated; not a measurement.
{"film": "amorphous In–Ga–Zn oxide (In:Ga:Zn = 2:1:2)", "defect": "one added H", "method": "Plane-wave PAW DFT in VASP 6.6.1, with the potentials In_d, Ga_d_GW, Zn, O and H, at 450 eV, in a periodic amorphous cell of about 72 metal atoms, made self-consistent at the one k-point (¼, ¼, ¼). Each run begins with a rough one in PBEsol, which in a charged cell gives a BRMIX warning, as it starts from neutral atoms. Every run is a single point at a structure that r²SCAN relaxed in our DFT code, in a cell that a learned potential had quenched. A defect's structure is a minimum from a search about one site. It needn't be the lowest there, nor its charge the stable one. The cell has one defect for about 100 O, and a uniform background cancels any charge. Its O are matched to the perfect film's by the least movement, which also names any vacant site, and a distance from the defect is from the nearest of that site and its H. r²SCAN and LAK are meta-GGAs, and HSE06 is a screened hybrid. A shift is a core electron's binding energy, as XPS sees it, less its element's mean in the perfect cell. An initial-state shift has no hole, and is that of the depth of r²SCAN's 1s level, for the metals too. A shift with the hole comes from the cost in total energy of taking an electron from one atom's O 1s, In 3d, Ga 2p or Zn 2p shell and out of the cell, while the valence electrons relax, without spin, and the atoms and the other core electrons are held. That cost less the 1s level's depth is set against its mean over eight O, or two atoms of that metal, drawn at random from the perfect cell, and the difference is added to the initial-state shift. A defect's cell is aligned with the perfect one on the levels of the half of the atoms that lie furthest from the defect. The atoms described are any hydroxyl's O, the nearest metal to any H on metal and, where electrons are trapped, the nearby metal or pair of metals whose spheres gain most s electrons in r²SCAN. Beside an H, those must also match the metals that hold the electrons in our DFT code. If that leaves no O or no metal, the most changed one is added, which is that within 4 Å whose 1s level the defect moves most, up or down. In, Ga and Zn count as bonded to O within 2.65, 2.35 and 2.5 Å, and to H within 2.45, 2.2 and 2.25, and H to O within 1.3.", "film's_making": "The film is modelled by 7 cubic, periodic and stoichiometric cells of 161 atoms, with no surface and no hydrogen of their own. A learned potential cooled each from a melt, at 10 K/ps from 1,900 to 700 K, at no pressure. 1 more of this film's cells was dropped for beginning to crystallise. r²SCAN relaxed the cells to zero pressure, though a cube keeps a shear stress of about 1 GPa, and aged them: it put a vacancy (neutral, and +2) or a proton at each O, or a hydride beside each metal atom, relaxed, undid that and relaxed again, and kept any form that was over 0.04 eV lower with no O–O or metal–metal bond. A wider search can still find lower ones. A sputtered or ALD film isn't made so, and its structure may differ.", "known_errors": "An initial-state shift can have the wrong sign beside a defect: in our first 450 or so defects, r²SCAN's hole added 0.4 to 1.0 eV at a hydroxyl, and took 0.3 to 1.0 eV from a metal with trapped electrons, 0.2 ± 0.1 from a hydride's metal and 0.1 ± 0.2 from an O beside a vacancy. Beside a charged defect that was alone, with no free carriers, the shifts would be roughly 0.2 eV higher for each positive charge and lower for each negative one, which can be 100% of them, and that isn't added. The few drawn atoms leave the zero of the shifts with a hole unsure by about 0.04 eV, or 8% of a shift of 0.5 eV. In five defects' cells, a cutoff of 600 eV or four k-points moved r²SCAN's shifts by at most 0.01 eV, or 2% of their mean size. Between gases, such shifts were within about 5% of those of PySCF with all electrons, though each metal had only two or three gases. No larger cell was tried, and no second code has repeated a film.", "lab_check": "Against hydroxyls' measured O 1s shifts in eight crystalline hydroxides and oxyhydroxides, r²SCAN's were 14% (0.16 eV) off on average, mostly too small, which passes our bar of 25%. LAK's and HSE06's were 12% off. In amorphous InGaZnO₄, ZnGa₂O₄ and ZnAl₂O₄, seven separations of O 1s from a metal's line, less the same in that metal's own oxide, were 92% (0.23 eV) off in r²SCAN, which misses that bar, though the sources themselves scatter by 0.1 to 0.3 eV. The shifts of metal–metal bonds in GaSe and InSe had the right sign and were 33% too small, but are too few for a test. No shift at a vacancy or a hydride was checked.", "series": "XPS shifts: added H atoms in amorphous In–Ga–Zn oxide (In:Ga:Zn = 2:1:2)", "cell": {"name": "cell 1, site 73", "atoms_with_no_defect": "In28 Ga14 Zn28 O91", "side_Å": 12.74, "film's_density_g/cm³": 6.03}, "charge": "−1", "hydrogen_is": "H on metal", "atoms_within_4_Å_of_the_defect_or_described_below,_by_their_numbers_in_this_cell,_xyz_in_Å": "H 161: 0.00 0.00 0.00; Zn 45: 1.31 -0.42 -1.01; Zn 63: 0.21 1.68 0.42; O 73: -0.05 2.00 -1.50; O 106: 2.28 -1.16 0.48; In 9: -2.63 0.48 -0.22; O 119: -2.06 -0.95 -1.58; O 101: 1.63 1.34 1.80; O 84: -1.71 1.92 1.06; O 133: -0.96 -2.52 0.90; O 82: 0.69 -1.95 -2.05; In 19: 0.97 -2.58 1.62; O 105: 2.59 0.70 -2.01; Zn 46: -1.92 -2.68 -0.83; In 5: -0.73 -0.96 -3.25; O 143: -2.65 2.08 -1.68; O 116: -3.32 -0.89 1.59; O 118: 0.86 3.62 0.84; In 27: 3.52 0.29 1.45; In 12: 0.80 0.51 3.70; O 160: 1.17 -1.45 3.34; In 2: 1.63 2.49 -2.53", "about_this_form": ["This form came from a search for H on metal, which usually isn't the lowest at this charge: in r²SCAN a hydroxyl beside a metal–metal bond is often lower."], "atoms": [{"line": "O 1s of atom 73", "is": "the most changed O within 4 Å", "neighbours_(and_how_many_O_each_metal_has)": "Ga at 1.86 Å (5 O), Zn at 1.96 Å (4 O), In at 2.02 Å (5 O)", "from_the_defect_Å": 2.5, "in_the_perfect_film": "Zn at 1.90 Å (4 O), Ga at 1.96 Å (5 O), In at 2.08 Å (5 O)", "moved_from_there_Å": 0.26, "initial-state_shift_in_r²SCAN_eV": -0.8, "of_which_the_change_from_the_perfect_film_eV": -0.6, "shift_with_the_hole_eV": {"r²SCAN": -0.82, "LAK": -0.86, "HSE06": -0.85}}, {"line": "Zn 2p of atom 45", "is": "the nearest metal to an H on metal", "neighbours": "O at 1.93, 1.95 and 1.97 Å; H at 1.71 Å; nearest metal Zn at 2.77 Å", "from_the_defect_Å": 1.71, "in_the_perfect_film": "O at 1.86, 1.88 and 1.89 Å; nearest metal In at 3.13 Å", "moved_from_there_Å": 0.56, "initial-state_shift_in_r²SCAN_eV": -0.21, "of_which_the_change_from_the_perfect_film_eV": -0.46, "shift_with_the_hole_eV": {"r²SCAN": -0.72, "LAK": -0.81, "HSE06": -0.78}}], "other_atoms_within_4_Å": {"columns": "the atom (and its neighbours), its distance from the defect in Å, its initial-state shift in r²SCAN, and the change in that from the perfect film, in eV", "rows": ["Zn 63 (4 O and 1 H, was 4 O) 1.74 -0.31 -0.21", "O 106 (In3Zn) 2.61 -0.39 -0.34", "In 9 (5 O) 2.68 0.20 0.01", "O 119 (In2Zn) 2.76 -0.54 -0.04", "O 101 (In2GaZn) 2.77 -0.36 -0.30", "O 84 (InZn3) 2.78 0.28 -0.20", "O 133 (InGaZn) 2.84 -0.30 -0.06", "O 82 (In2Zn) 2.91 -0.52 -0.27", "In 19 (5 O) 3.20 -0.25 -0.04", "O 105 (In2Zn) 3.35 -0.59 -0.36", "Zn 46 (4 O) 3.40 -0.14 0.01", "In 5 (6 O) 3.47 0.01 -0.04", "O 143 (InGa2) 3.77 -0.50 -0.11", "O 116 (InGa2) 3.79 0.34 -0.05", "O 118 (Ga2Zn) 3.81 -0.20 -0.11", "In 27 (5 O) 3.82 0.12 -0.13", "In 12 (5 O) 3.82 -0.18 -0.01", "O 160 (In2Zn) 3.83 -0.56 -0.02", "In 2 (5 O) 3.91 -0.62 -0.17"]}, "initial-state_shifts_in_r²SCAN_of_the_cell's_91_O": {"mean_change_from_the_perfect_film_of_the_12_within_4_Å_eV": -0.21, "greatest_eV": {"here": 1.13, "at_the_same_sites_in_the_perfect_film": 1.14}, "number_over_+0.8_eV": {"here": 1, "at_the_same_sites_in_the_perfect_film": 1}}, "rough_addition_to_the_shifts_beside_the_defect_if_it_were_alone,_with_no_background_or_free_carriers,_as_a_point_charge_in_the_film's_calculated_static_permittivity_eV": -0.2, "mean_seconds_for_one_hole_on_16_vCPUs,_with_the_last_two_starting_from_r²SCAN's_orbitals": {"the start in PBEsol": 334, "r²SCAN": 332, "LAK": 417, "HSE06": 2482}, "run_times": ["r²SCAN ground state, with core levels and field gradients, in VASP, 2 runs (161 to 162 atoms): 499 to 555 s each on 16 vCPUs (Intel Xeon).", "single points with a core hole in r²SCAN, then LAK, then HSE06, in VASP, 2 runs (162 atoms): 3,444 to 3,689 s each on 16 vCPUs (Intel Xeon).", "LAK ground state, with core levels and field gradients, in VASP (162 atoms): 756 s on 16 vCPUs (Intel Xeon).", "HSE06 ground state, with core levels and field gradients, in VASP (162 atoms): 3,396 s on 16 vCPUs (AMD EPYC)."]}